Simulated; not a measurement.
{"formula": "K3Pt2S4", "space_group": "Cmcm", "property": "magnetic ground state among collinear orders", "method": {"name": "r²SCAN+rVV10", "program": "dft", "known_error": "On metals with no moment on V to Ni or in an f shell in our tests, it told rightly whether a magnet has a net moment or is an antiferromagnet in 4 of 7, gave moments to 7 of 18 that have no magnetic order, and made weak magnets' moments several times too large. Its competing phases and elements may have used any of our builds. Put on one zero, their energies agreed within 0.13 meV per atom in nine of ten, but about one magnetic run in fifty ended in another state."}, "notes": ["The moments are spins alone, and a site's is that within a sphere whose radius is about 0.4 of its atom's shortest bond.", "A label such as Pt1 counts that element's sites, in the structure's order.", "The values with spin–orbit coupling rest on a further run, with no atom moved and the spins started along c. All the others leave it out."], "caution": "Some of these results are doubtful; see the notes after them.", "values": {"magnetic_order": "ferromagnetic", "kind_of_order_is_decided_in_this_method": false, "net_moment_μB_per_formula_unit": 0.99, "magnetisation_T": 0.049, "site_moments_μB": {"Pt1": 0.2, "Pt2": 0.18, "S": 0.09}, "spin_polarisation_at_fermi_level_percent": -62, "with_spin_orbit": {"sizes_of_spin_moments_μB": {"Pt": 0.18}, "net_spin_moment_μB_per_formula_unit": 0.93}, "without_it_on_the_same_k_points": {"sizes_of_spin_moments_μB": {"Pt": 0.19}, "net_spin_moment_μB_per_formula_unit": 0.98}, "list_of_orders": [{"order": "spins opposed in half of the Pt1–Pt1 pairs at 6.11 Å", "energy_meV_per_magnetic_atom": -1.1}, {"order": "parallel spins", "energy_meV_per_magnetic_atom": 0}, {"order": "spins opposed in all of the Pt1–Pt1 pairs at 6.11 Å", "energy_meV_per_magnetic_atom": 4.3}, {"order": "no moments", "energy_meV_per_magnetic_atom": 7.5}]}, "structure": {"cell": {"a": 7.125, "b": 9.925, "c": 13.368}, "sites": [["K", "4c", 0, 0.2451, 0.25], ["K", "8f", 0, 0.3377, 0.5625], ["Pt", "4a", 0, 0, 0], ["Pt", "4c", 0, 0.9156, 0.25], ["S", "16h", 0.216, 0.0697, 0.6201]], "relaxed_in": "r²SCAN+rVV10", "starting_structure": "a calculated one from the Open Quantum Materials Database"}, "ground_state": {"method": "r²SCAN+rVV10", "program": "dft", "energy_above_hull_meV_per_atom": 48}, "notes_on_the_results": {"notes": ["By their coarse meshes of k-points, the list's energies can be several meV off.", "The polarisation is averaged over about 0.1 eV, and is negative since it favours the minority spin.", "The magnetic order is undecided, since the lowest states are too close to rank with confidence. One of them has opposed spins and no net moment, and the values are for another. DFT often gives a metal weak moments that the real one lacks, so this one's may not be real.", "No state is clearly lower than this one, of those found from 12 collinear starts. The list's distances and energies, per Pt, are from rougher runs with fewer k-points, on the structure relaxed from parallel spins. With the full k-points, and relaxed only where that promised a gain, the best other state lies 0.9 meV per Pt higher. One rougher run, whose opposed spins are slight within the atomic spheres, ended 1.0 meV per Pt below parallel spins, and isn't counted among the other states.", "The majority spin has a gap of 1.77 eV, with the Fermi level within 0.05 eV of its lower edge."]}}